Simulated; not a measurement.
{"material": "amorphous Ga₀.₉Er₀.₁O₁.₀₉N₀.₂₇ on GaN", "family": "amorphous insulators on GaN and silicon carbide", "design": {"channel": "GaN", "host": "Ga", "guest": "Er", "share": 0.1, "nitrogen": 0.2}, "what": "one cell of amorphous Ga₀.₉Er₀.₁O₁.₀₉N₀.₂₇", "formula": "Er5Ga47N14O57", "method": "Quenched from the melt with the learned potential PET-MAD, which also gave the vibrations, and relaxed with its cell in r²SCAN (our DFT code). The gap with vibrations is from one snapshot, so its difference from the gap at rest is noisy. A gap is at Γ. It passes over one filled level for every 20 anions, and up to as many empty ones that are spread over fewer than ten atoms. The optical permittivity is from r²SCAN in VASP.", "check_against_measurements": {"summary": "Barriers for holes were compared with 18 photoemission values from three groups, mostly of simple oxides on GaN. A change of insulator within one group's values was 0.63 eV off, against 1.03 eV for predicting no change, but among the metal oxides alone it was hardly better than predicting no change. Barriers for electrons failed the same check (1.6 eV off, no better than no change), and oxynitrides, the interface's own dipole and the other properties are unchecked.", "properties": {"barrier for holes": {"bar": "missed, with an error in a change of 0.63 eV, where 0.5 was allowed and predicting no change gives 1.03", "least_change_taken_as_resolved": "0.65 eV"}}, "failed": {"barrier for electrons": "an error in a change of 1.63 eV, against a bar of 0.50 and 1.60 for predicting no change"}}, "known_limit": "Against 12 measured cases on GaN and SiC, ten of this method's conduction edges were within about 0.8 eV, as often high as low. MgO's was about 3 eV too low, and that of an oxide of Al and Ti 1.5 eV too high. So a change in the barrier for electrons between insulators was no better than predicting none. Where our DFT code holds a lanthanide's 4f shell in the core, it uses pslibrary's PAW files with an added f projector. That projector was set by agreement with VASP, so a repeat in VASP isn't wholly independent.", "caveats": ["The learned potential treated Er as Y. DFT has Er with its 4f shell in the core, so the edges leave out any 4f levels.", "By our own rule, a cell is partly crystallised if its cations' strongest Bragg peak is over half a perfect crystal's. Glassy ones have 0.15 to 0.4 of it, and some lie between.", "The hybrid's gaps of these glasses can miss those of real films by about 2 eV either way. Silica's is 9.9 eV against a measured 8.9 (Afanas'ev and Stesmans, 2000), and MgO's barriers on GaN are 2.3 eV for holes and 0.1 for electrons, against a measured 1.2 and 2.8 (Supardan and colleagues, 2019)."], "quench_ps": 14.4, "partly_crystallised": false, "density_g_cm3": 5.679, "optical_permittivity_zz": 3.9, "gap_ev": {"r2scan": 2.354, "hse06": 3.332, "dielectric_dependent_pbe0": 4.115, "dielectric_dependent_pbe0_with_vibrations": 3.869}, "cations": {"Er": {"anions_around": 6.2, "median_bond_angstrom": 2.285}, "Ga": {"anions_around": 4.255, "median_bond_angstrom": 1.901}}, "largest_force_left_ev_angstrom": 0.04, "structure_from_learned_potential": {"lattice_angstrom": [[11.567, 0.0, 0.0], [0.0, 11.567, 0.0], [0.0, 0.0, 11.567]], "sites_fractional": [["Ga", 0.5754, 0.3383, 0.1928], ["O", 0.3157, 0.2341, 0.7042], ["Ga", 0.7274, 0.2759, 0.0018], ["N", 0.3828, 0.7909, 0.1916], ["Ga", 0.0221, 0.3204, 0.7072], ["O", 0.7657, 0.1511, 0.6981], ["O", 0.5096, 0.0338, 0.2845], ["Ga", 0.5316, 0.5187, 0.7016], ["Ga", 0.3392, 0.0099, 0.7002], ["O", 0.9478, 0.744, 0.3794], ["O", 0.9315, 0.2674, 0.296], ["O", 0.9122, 0.8243, 0.1064], ["Ga", 0.4757, 0.2114, 0.7309], ["Er", 0.6664, 0.8195, 0.7491], ["O", 0.3771, 0.5415, 0.3442], ["Ga", 0.5259, 0.9748, 0.9013], ["O", 0.1665, 0.8713, 0.4635], ["Ga", 0.7327, 0.7044, 0.3513], ["O", 0.2709, 0.0371, 0.1564], ["Ga", 0.3973, 0.9558, 0.2006], ["O", 0.7147, 0.4011, 0.2528], ["O", 0.6804, 0.9642, 0.8828], ["O", 0.4741, 0.3124, 0.3153], ["Ga", 0.8552, 0.9443, 0.4243], ["O", 0.8491, 0.5631, 0.9845], ["O", 0.5861, 0.892, 0.5816], ["Er", 0.8052, 0.5553, 0.6539], ["O", 0.9722, 0.0075, 0.3306], ["N", 0.1111, 0.8529, 0.7341], ["N", 0.5516, 0.228, 0.5814], ["O", 0.8732, 0.3181, 0.0626], ["Ga", 0.6125, 0.0534, 0.1592], ["Ga", 0.2082, 0.572, 0.9488], ["O", 0.9136, 0.4432, 0.7532], ["O", 0.5718, 0.6628, 0.0342], ["O", 0.1943, 0.6424, 0.5967], ["Er", 0.1691, 0.1862, 0.2251], ["Ga", 0.2839, 0.3923, 0.7186], ["O", 0.6533, 0.4151, 0.9949], ["N", 0.1991, 0.3823, 0.2624], ["Ga", 0.323, 0.6946, 0.3142], ["O", 0.2114, 0.6096, 0.1137], ["Ga", 0.9682, 0.4633, 0.9109], ["Ga", 0.6785, 0.5687, 0.9336], ["N", 0.9555, 0.5377, 0.2163], ["O", 0.4533, 0.4112, 0.1114], ["Ga", 0.109, 0.0194, 0.7726], ["O", 0.0761, 0.5851, 0.8573], ["Ga", 0.082, 0.5793, 0.6957], ["O", 0.2519, 0.2234, 0.0396], ["Ga", 0.5513, 0.7428, 0.1683], ["O", 0.786, 0.3441, 0.5022], ["Ga", 0.1175, 0.4986, 0.1844], ["Ga", 0.8854, 0.6535, 0.1131], ["O", 0.3075, 0.3157, 0.4772], ["O", 0.7621, 0.0752, 0.4668], ["O", 0.392, 0.733, 0.456], ["N", 0.0383, 0.2932, 0.8719], ["O", 0.6213, 0.8874, 0.1311], ["Ga", 0.8053, 0.0432, 0.8213], ["Ga", 0.465, 0.3374, 0.4927], ["O", 0.1761, 0.0623, 0.6303], ["O", 0.0117, 0.4598, 0.4473], ["O", 0.8336, 0.8946, 0.7484], ["O", 0.138, 0.8462, 0.211], ["Ga", 0.8729, 0.1053, 0.5866], ["Ga", 0.4628, 0.7959, 0.5829], ["O", 0.1326, 0.8537, 0.0001], ["N", 0.257, 0.0049, 0.8552], ["N", 0.0178, 0.096, 0.1056], ["Ga", 0.9383, 0.5849, 0.3787], ["Ga", 0.96, 0.8353, 0.6751], ["O", 0.2868, 0.4312, 0.8857], ["Ga", 0.4985, 0.6061, 0.442], ["Ga", 0.2147, 0.8367, 0.8624], ["Ga", 0.4851, 0.4084, 0.9469], ["N", 0.951, 0.9575, 0.5581], ["O", 0.7234, 0.6478, 0.7969], ["O", 0.8041, 0.1599, 0.9333], ["O", 0.4059, 0.4516, 0.63], ["Ga", 0.1769, 0.3255, 0.9487], ["O", 0.1739, 0.6472, 0.3473], ["O", 0.5758, 0.6812, 0.3201], ["Ga", 0.9078, 0.1145, 0.2279], ["Ga", 0.0412, 0.9285, 0.1069], ["O", 0.5047, 0.8232, 0.8497], ["Ga", 0.9433, 0.3133, 0.4563], ["Ga", 0.2389, 0.7688, 0.0946], ["O", 0.4811, 0.0531, 0.7679], ["N", 0.9854, 0.2227, 0.5799], ["O", 0.7518, 0.6995, 0.1882], ["Ga", 0.71, 0.4482, 0.4064], ["O", 0.7731, 0.0383, 0.1881], ["N", 0.1393, 0.4268, 0.657], ["O", 0.6265, 0.2089, 0.1139], ["O", 0.7452, 0.8631, 0.3467], ["N", 0.5131, 0.5454, 0.8589], ["O", 0.385, 0.0604, 0.5482], ["O", 0.5473, 0.6544, 0.6045], ["O", 0.174, 0.1277, 0.4083], ["Ga", 0.8725, 0.3929, 0.1985], ["Er", 0.5671, 0.051, 0.4794], ["Er", 0.2031, 0.4827, 0.468], ["Ga", 0.9649, 0.175, 0.9644], ["N", 0.2969, 0.7129, 0.9331], ["O", 0.5646, 0.4631, 0.465], ["O", 0.0957, 0.4454, 0.029], ["O", 0.5065, 0.2726, 0.8715], ["N", 0.7858, 0.5854, 0.4442], ["O", 0.459, 0.0248, 0.0378], ["O", 0.6658, 0.4282, 0.6934], ["Ga", 0.7756, 0.8714, 0.1792], ["Ga", 0.696, 0.2848, 0.6286], ["O", 0.9736, 0.0585, 0.8419], ["Ga", 0.3018, 0.0773, 0.9974], ["Ga", 0.3568, 0.4078, 0.2462], ["Ga", 0.2678, 0.1729, 0.5383], ["Ga", 0.1994, 0.7987, 0.6036], ["Ga", 0.4557, 0.6869, 0.9165], ["Ga", 0.0931, 0.7871, 0.3483], ["Ga", 0.0893, 0.0159, 0.4845], ["O", 0.3405, 0.848, 0.667], ["O", 0.9547, 0.6748, 0.6486]]}, "structure_after_r2scan": {"lattice_angstrom": [[11.917, 0.184, 0.101], [0.184, 11.274, -0.042], [0.101, -0.042, 11.367]], "sites_fractional": [["Ga", 0.5794, 0.3484, 0.197], ["O", 0.3301, 0.2265, 0.7212], ["Ga", 0.7275, 0.2716, 0.003], ["N", 0.3789, 0.7931, 0.1916], ["Ga", 0.0292, 0.3107, 0.7], ["O", 0.7705, 0.1565, 0.7068], ["O", 0.5074, 0.0357, 0.2885], ["Ga", 0.5336, 0.5165, 0.7], ["Ga", 0.3338, 0.0313, 0.7023], ["O", 0.9502, 0.7556, 0.3873], ["O", 0.934, 0.2715, 0.2904], ["O", 0.9107, 0.8255, 0.1034], ["Ga", 0.4859, 0.2104, 0.7355], ["Er", 0.6669, 0.8202, 0.7447], ["O", 0.375, 0.5428, 0.3502], ["Ga", 0.523, 0.9731, 0.9004], ["O", 0.1647, 0.8825, 0.4627], ["Ga", 0.7216, 0.7031, 0.3507], ["O", 0.2663, 0.0402, 0.1622], ["Ga", 0.3966, 0.9634, 0.1991], ["O", 0.7178, 0.4038, 0.2545], ["O", 0.6734, 0.965, 0.8792], ["O", 0.4767, 0.3121, 0.3167], ["Ga", 0.8607, 0.9305, 0.4282], ["O", 0.8501, 0.5641, 0.9805], ["O", 0.5848, 0.8885, 0.5818], ["Er", 0.8115, 0.5495, 0.6584], ["O", 0.9686, 0.0104, 0.3375], ["N", 0.1113, 0.8532, 0.7323], ["N", 0.5572, 0.2248, 0.5816], ["O", 0.8695, 0.3226, 0.0535], ["Ga", 0.6176, 0.0567, 0.1718], ["Ga", 0.2134, 0.5775, 0.9369], ["O", 0.9181, 0.4346, 0.7526], ["O", 0.5715, 0.6684, 0.0337], ["O", 0.1956, 0.6409, 0.5954], ["Er", 0.1577, 0.1913, 0.2151], ["Ga", 0.2857, 0.3848, 0.7125], ["O", 0.6558, 0.4177, 0.0039], ["N", 0.202, 0.3852, 0.2655], ["Ga", 0.3206, 0.7018, 0.3214], ["O", 0.2008, 0.6074, 0.1014], ["Ga", 0.9687, 0.4564, 0.9131], ["Ga", 0.6782, 0.5703, 0.9347], ["N", 0.9556, 0.5418, 0.2185], ["O", 0.4559, 0.4161, 0.1144], ["Ga", 0.1077, 0.0236, 0.769], ["O", 0.0784, 0.5788, 0.8583], ["Ga", 0.0844, 0.575, 0.693], ["O", 0.2512, 0.2274, 0.0408], ["Ga", 0.5434, 0.749, 0.1697], ["O", 0.7911, 0.3433, 0.5043], ["Ga", 0.1149, 0.498, 0.1824], ["Ga", 0.8878, 0.6548, 0.1096], ["O", 0.3126, 0.3152, 0.4807], ["O", 0.7591, 0.0677, 0.474], ["O", 0.3908, 0.7443, 0.4596], ["N", 0.046, 0.2813, 0.8651], ["O", 0.6224, 0.8915, 0.1335], ["Ga", 0.8044, 0.0355, 0.8251], ["Ga", 0.4675, 0.3365, 0.4944], ["O", 0.1783, 0.0762, 0.6265], ["O", 0.0105, 0.4644, 0.4509], ["O", 0.8318, 0.8841, 0.7535], ["O", 0.1318, 0.8453, 0.2079], ["Ga", 0.8675, 0.1036, 0.5874], ["Ga", 0.458, 0.8036, 0.5932], ["O", 0.1342, 0.8527, 0.9945], ["N", 0.2499, 0.0114, 0.8536], ["N", 0.0153, 0.0957, 0.1036], ["Ga", 0.9334, 0.5929, 0.3827], ["Ga", 0.9631, 0.8321, 0.6809], ["O", 0.2809, 0.4308, 0.8811], ["Ga", 0.4931, 0.6084, 0.4447], ["Ga", 0.2202, 0.8403, 0.8551], ["Ga", 0.4975, 0.4053, 0.9515], ["N", 0.9505, 0.9555, 0.5638], ["O", 0.7219, 0.6461, 0.795], ["O", 0.8071, 0.1471, 0.9444], ["O", 0.4118, 0.4444, 0.6339], ["Ga", 0.1748, 0.3246, 0.9437], ["O", 0.1759, 0.6513, 0.3472], ["O", 0.572, 0.682, 0.3194], ["Ga", 0.9071, 0.1135, 0.2286], ["Ga", 0.0382, 0.9258, 0.1006], ["O", 0.5082, 0.8191, 0.8411], ["Ga", 0.9445, 0.3153, 0.4533], ["Ga", 0.2382, 0.7694, 0.0936], ["O", 0.4779, 0.0487, 0.7657], ["N", 0.9866, 0.2109, 0.5696], ["O", 0.7544, 0.698, 0.1875], ["Ga", 0.7119, 0.4502, 0.4123], ["O", 0.774, 0.0404, 0.1947], ["N", 0.1434, 0.4178, 0.6505], ["O", 0.6259, 0.2101, 0.1173], ["O", 0.7434, 0.8635, 0.3509], ["N", 0.5171, 0.5412, 0.8603], ["O", 0.3891, 0.0577, 0.5396], ["O", 0.5381, 0.6552, 0.6063], ["O", 0.1691, 0.1314, 0.3958], ["Ga", 0.8726, 0.3988, 0.1931], ["Er", 0.5718, 0.0459, 0.4791], ["Er", 0.1986, 0.4805, 0.4616], ["Ga", 0.9644, 0.1717, 0.9604], ["N", 0.3025, 0.7153, 0.9288], ["O", 0.5667, 0.463, 0.4633], ["O", 0.0799, 0.426, 0.0379], ["O", 0.5314, 0.2658, 0.8766], ["N", 0.7845, 0.5904, 0.4491], ["O", 0.445, 0.0171, 0.0355], ["O", 0.6701, 0.431, 0.6908], ["Ga", 0.774, 0.87, 0.1799], ["Ga", 0.6958, 0.2818, 0.6278], ["O", 0.9702, 0.0525, 0.8362], ["Ga", 0.2954, 0.0754, 0.9983], ["Ga", 0.3566, 0.4046, 0.2486], ["Ga", 0.2723, 0.163, 0.5109], ["Ga", 0.2021, 0.8028, 0.5994], ["Ga", 0.4573, 0.6866, 0.9151], ["Ga", 0.0924, 0.7942, 0.3517], ["Ga", 0.0781, 0.0326, 0.4884], ["O", 0.3329, 0.8572, 0.6717], ["O", 0.9562, 0.6678, 0.6506]]}, "run_times": ["r²SCAN and HSE06 on the channel's crystal in our DFT code (4 atoms): 11 s on 16 vCPUs (Intel Xeon).", "melt, quench and vibrations of the glass with PET-MAD, 6 runs (123 atoms): 2,639 to 4,099 s each on 4 vCPUs (AMD EPYC).", "r²SCAN relaxation of the glass in our DFT code, 6 runs (123 atoms): 236 to 923 s each on 16 vCPUs (Intel Xeon).", "levels of the glass in our DFT code, once with HSE06 and twice with dielectric-dependent PBE0, 6 runs (123 atoms): 401 to 797 s each on 16 vCPUs (AMD EPYC, Intel Xeon).", "melt and quench of the insulator on the channel with PET-MAD, 10 runs (311 atoms): 807 to 2,038 s each on 16 vCPUs (AMD EPYC, Intel Xeon).", "r²SCAN relaxation of the stack in our DFT code, 10 runs (401 atoms): 485 to 1,051 s each on 16 vCPUs (AMD EPYC, Intel Xeon)."]}